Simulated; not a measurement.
{"property": "capture of carriers at a defect's level", "host": "α-quartz SiO₂", "formula": "SiO2", "space_group": "P3_221", "defect": "Mg on a site of Si next to an interstitial H", "symbol": "Mg_Si–H_i", "level": "(+2/+1)", "series": ["Capture at the levels of Mg_Si–H_i in α-quartz SiO₂", "Capture at the (+2/+1) level of Mg_Si in α-quartz SiO₂, alone and with a neighbouring defect", "Capture at the (+2/+1) level of H_i in α-quartz SiO₂, alone and with a neighbouring defect"], "method": "Every value is calculated by DFT, and not measured, in our plane-wave PAW DFT code. Each is under its method's name: the screened hybrid HSE06; DD-r²SCAN, which is r²SCAN with a share of 1/ε∞ = 0.417 of unscreened exact exchange; the middle-range hybrid HISS; or plain r²SCAN, whose gap is too narrow. The cell has 144 sites, on r²SCAN's lattice, with one mean-value k-point and smooth cutoffs centred on 510 eV (HSE06 and HISS) and 540 eV (DD-r²SCAN and r²SCAN). Each charge's start came from a search of many sites, shapes and spins in r²SCAN and HSE06, on an earlier build. HSE06 relaxed those starts. To find two states that a downhill path joins, one charge's structure is then given the other charge and relaxed. Each method relaxed both states at those spins, and followed each along the line through the minima, with closed shells kept unpolarised. Lower electronic states were searched for at both minima's structures, and not at the other points. The points take a looser SCF tolerance than the default, which moved a test's energy by under 0.2 meV. Where the carrier leaves its orbital on the defect, the difference of the two curves is extended as a straight line. Levels have Kumagai and Oba's correction (Phys. Rev. B 89, 195205), and count from that method's own band edges. The ions beyond the cell are added, as a second vibration that a point charge displaces, to the relaxation energies, Huang–Rhys factors, light, barriers and cross-sections. Cross-sections follow Alkauskas, Yan and Van de Walle (Phys. Rev. B 90, 075202), on each method's anharmonic curves. All take HSE06's electron–phonon coupling with the bands within 26 meV of the edge, uncorrected for the cell's charge, and a point charge's Sommerfeld factor at HSE06's harmonic mean mass. That analysis is by our own code. There is no spin–orbit coupling, dispersion term, vibrational entropy or narrowing of the gap by vibrations.", "lab_check": {"result": "This kind missed most of the marks that were set before it was compared with measurements. Only its levels passed. The figures are HSE06's, mostly for Si, Ge and GaN, and no gate oxide or silicon nitride was checked.", "levels": "Passed in HSE06 and DD-r²SCAN, and missed in the other two. 55 of 57 were found, and missed by 0.13 eV on average (10% of the gap), and by up to 0.67. DD-r²SCAN's missed by 0.13, HISS's by 0.18 and r²SCAN's by 0.28. Differences within a host missed by 0.14 eV, which is 90% of their mean size, though those over 0.2 eV had the right sign in 93% of pairs. The only three in oxides (Ga₂O₃ and ZnO) were all about 0.4 eV too shallow (34 to 71% of their depth). HSE06's gaps of GaN and AlN are 8% too narrow, and the other hybrids' 5 to 16% too wide. Oxides' gaps may be further off.", "relaxation_energies": "Missed. 20 were too large by 0.17 eV on average (53% of the measured mean), as an offset and not a factor, and the other hybrids' were larger still. In GaN about 0.07 eV of that comes from how the measured ones are defined. Changes within a host were good to 28%, and those over 0.1 eV had the right sign in 96% of pairs. Ten phonon energies were 37% too low, largely as they leave out the ions beyond the cell.", "light": "Missed. All 16 energies were too low, by 0.45 eV on average (17%; DD-r²SCAN's missed by 12% and HISS's by 11%) and by up to 1.3 in ZnO, though changes over 0.2 eV within a host all had the right sign. Ten widths in GaN were within 11% on average, but their order was unreliable.", "cross_sections": "Missed badly. 30 of 44 got a value. The 16 that release under three times their relaxation energy were off by a median factor of 10, and by up to 10⁵. The other 14 were off by a median factor of about 6,000, and by up to 10¹⁰ or more, nearly all too low, as were all 7 at attractive centres.", "barriers": "Missed. The cross-sections' own had a value for only 11, which missed by 0.02 eV on average, or as much as their size. Of the 16 classical barriers on the curves, 8 were under 0.1 eV, and the rest were 0.12 to 2.3 eV. So a high barrier or a small cross-section here doesn't show that the real capture is slow."}, "known_error": "A random sample, of 69 levels of 25 defects, was repeated in HSE06 in a cell about twice as large, at one k-point. In gaps over 2 eV the levels moved by 0.3% of the gap on average, the relaxation energies by 1.5% of their mean and the barriers by 5% of theirs. In narrower gaps those were 1.3%, 7% and 27%, the last mostly in a few cases. Cross-sections typically moved under twofold, but at worst by over 10⁵ (in Ge). By the later, fuller set of those repeats, about one in nine distances between the minima, and one in seven Huang–Rhys factors, moved by 10% or more. Searching 26 crossings in all coordinates changed their barriers by about 20% of their mean, and lowered 5 by over 0.1 eV. In a small cell, VASP's HSE06 repeated 172 sums of the two relaxation energies to 0.3% of their mean in the wider gaps, and to 0.5% in the narrower. In one more it ended in another electronic state, and was 55% higher. A barrier that rests on an extended curve is rough. Searching 61 defects again, with three times the random moves, found a lower state at 7 of their 183 stable charges (4%).", "definitions": "Q is the mass-weighted distance along the straight line from the higher charge's minimum (x = 0) to the lower's (x = 1). A charge's relaxation energy is its energy at the other's structure above its own minimum. Its phonon energy is from the cell's curvature along Q about that minimum, and its Huang–Rhys factor counts the phonons in its relaxation. A barrier on the curves is the least classical energy at which the two states meet, with the carrier at its band's edge. Tunnelling or a crossing off the line can make a real activation energy far lower, and a repulsive centre's field adds to it. Marcus's is (released − λ)²/4λ, for the mean relaxation energy λ, where the two are within twofold. A capture is inverted if it releases more than the final charge's relaxation energy. Light's energies are vertical ones, between the level and that band's edge. They're given where they lie in the gap and both charges keep the carrier on the defect, and don't show that it glows. A width is at half height, for a Gaussian. It takes one vibration along the line for all those in the cell, and so is narrower than they would give wherever soft and stiff ones both take part. A cross-section is for direct capture by many phonons alone, into one final structure, and is the coefficient over √(3kT/m), with the density-of-states mass. It leaves out capture through excited or hydrogen-like states, other vibrations, Auger capture and light, so a real one can be far larger. The carrier is taken to be in its band, though many oxides trap holes by themselves. A host's atom between the sites, with an empty site beside it, has sometimes just swung aside by about 1 Å, with its bonds whole. A small v is a vacancy.", "notes_with_values_in_HSE06_unless_they_name_another_method": ["Some of these results are doubtful; see the notes after them."], "band_gap_eV": {"HSE06": 7.82, "DD-r²SCAN": 10.58, "HISS": 8.97, "r²SCAN": 6.61}, "level_above_valence_band_eV": {"HSE06": 0.43, "DD-r²SCAN": 2.19, "HISS": 1.06, "r²SCAN": -0.3}, "distance_between_the_minima_u½Å": {"HSE06": 2.61, "DD-r²SCAN": 2.76, "HISS": 2.64, "r²SCAN": 2.41}, "longest_move_of_an_atom_Å": {"HSE06": 0.27, "DD-r²SCAN": 0.3, "HISS": 0.28, "r²SCAN": 0.23}, "part_of_each_relaxation_energy_from_ions_beyond_the_cell_eV": 0.33, "states": [{"charge": 2, "net_spin_μB": 1, "structure_in_HSE06": "One O lies between the sites, with 1 O at 1.45 Å, 1 Si at 1.73 Å and 1 H at 1.74 Å. One Mg lies between the sites, with 6 O at 2.05 to 2.32 Å and 1 H at 2.50 Å. One H lies between the sites, with 1 O at 0.98 Å. A 4-fold site of Si is empty, 1.36 Å from the O, 1.81 Å from the Mg and 1.32 Å from the H. A 2-fold site of O is empty, 1.01 Å from the O, 3.38 Å from the Mg and 2.12 Å from the H. The two empty sites are 1.62 Å apart.", "relaxation_is_a_rough_one_from_an_extended_curve_in": "HSE06 and r²SCAN", "relaxation_energy_eV": {"HSE06": 1.29, "DD-r²SCAN": 1.64, "HISS": 1.57, "r²SCAN": 1.11}, "phonon_energy_meV": {"HSE06": 35, "DD-r²SCAN": 36, "HISS": 37, "r²SCAN": 30}, "Huang_Rhys_factor": {"HSE06": 30.0, "DD-r²SCAN": 39.0, "HISS": 36.0, "r²SCAN": 29.0}}, {"charge": 1, "net_spin_μB": 0, "structure_in_HSE06": "One O lies between the sites, with 1 O at 1.45 Å, 1 Si at 1.72 Å and 1 H at 1.77 Å. One Mg lies between the sites, with 5 O at 1.82 to 2.47 Å. One H lies between the sites, with 1 O at 0.97 Å. A 4-fold site of Si is empty, 1.41 Å from the O, 1.61 Å from the Mg and 1.45 Å from the H. A 2-fold site of O is empty, 1.06 Å from the O, 3.20 Å from the Mg and 2.18 Å from the H. The two empty sites are 1.62 Å apart.", "relaxation_energy_eV": {"HSE06": 1.63, "DD-r²SCAN": 1.81, "HISS": 1.78, "r²SCAN": 1.34}, "phonon_energy_meV": {"HSE06": 43, "DD-r²SCAN": 44, "HISS": 45, "r²SCAN": 40}, "Huang_Rhys_factor": {"HSE06": 33.0, "DD-r²SCAN": 36.0, "HISS": 35.0, "r²SCAN": 28.0}}], "electron_capture": {"reaction": "Mg_Si–H_i(+2) + e⁻ → Mg_Si–H_i(+1)", "centre": "attractive", "energy_released_eV": {"HSE06": 7.39, "DD-r²SCAN": 8.39, "HISS": 7.91, "r²SCAN": 6.91}, "barrier_on_the_curves_eV": {"HSE06": "over 2.5", "DD-r²SCAN": "over 2.5", "HISS": "over 2.5", "r²SCAN": "over 2.5"}, "Marcus's_barrier_eV": {"HSE06": "over 2.5", "DD-r²SCAN": "over 2.5", "HISS": "over 2.5", "r²SCAN": "over 2.5"}, "emitted_light_eV": {"HSE06": 5.77, "DD-r²SCAN": 6.58, "HISS": 6.13, "r²SCAN": 5.57}, "its_width_at_0_K_eV": {"HSE06": 0.72, "DD-r²SCAN": 0.73, "HISS": 0.74, "r²SCAN": 0.69}, "absorbed_light_that_frees_the_carrier_eV": {"DD-r²SCAN": 10.03}, "doubts_on_the_cross_section": "In HSE06 the capture releases over three times its relaxation energy, where one vibration gives far too little, and other routes usually take over. The coupling along the line is very weak, as it is where symmetry forbids it, so other vibrations, or a band just past the edge, may carry the capture. An attractive centre often captures much faster through its hydrogen-like states.", "direct_multiphonon_cross_section_at_300_K_cm²": {"HSE06": "under 1e-24", "DD-r²SCAN": "under 1e-24", "HISS": "under 1e-24", "r²SCAN": "under 1e-24"}, "in_HSE06": {"coupling_eV_per_u½Å": 0.0003, "coupling_taken_at": "Mg_Si–H_i(+2)", "Sommerfeld_factor_at_300_K": 51.0}}, "hole_capture": {"reaction": "Mg_Si–H_i(+1) + h⁺ → Mg_Si–H_i(+2)", "centre": "repulsive", "energy_released_eV": {"HSE06": 0.43, "DD-r²SCAN": 2.19, "HISS": 1.06, "r²SCAN": -0.3}, "barrier_rests_on_an_extended_curve_in": "r²SCAN", "barrier_on_the_curves_eV": {"DD-r²SCAN": 0.06, "HISS": 0.05}, "Marcus's_barrier_eV": {"HSE06": 0.18, "DD-r²SCAN": 0.03, "HISS": 0.06, "r²SCAN": 0.47}, "emitted_light_eV": {"DD-r²SCAN": 0.55}, "absorbed_light_that_frees_the_carrier_eV": {"HSE06": 2.06, "DD-r²SCAN": 4.0, "HISS": 2.84, "r²SCAN": 1.03}, "doubts_on_the_cross_section": "A point charge overstates the repulsion of so heavy or weakly screened a carrier.", "direct_multiphonon_cross_section_at_300_K_cm²": {"HSE06": "under 1e-24", "DD-r²SCAN": "under 1e-24", "HISS": "under 1e-24", "r²SCAN": "under 1e-24"}, "in_HSE06": {"coupling_eV_per_u½Å": 0.0093, "coupling_taken_at": "Mg_Si–H_i(+2)", "Sommerfeld_factor_at_300_K": 4.2e-10}}, "agreement_between_methods": {"the_level_lies": {"in the gap's lower half": "HSE06, DD-r²SCAN and HISS", "outside the gap": "r²SCAN"}, "the_lower_barrier_on_the_curves_is": {"the hole's": "HSE06, DD-r²SCAN, HISS and r²SCAN"}, "the_electron's_capture_is": {"inverted": "HSE06, DD-r²SCAN, HISS and r²SCAN"}, "the_hole's_capture_is": {"not inverted": "HSE06, HISS and r²SCAN", "inverted": "DD-r²SCAN"}, "range_of_λ_among_the_hybrids_as_percent_of_its_mean": 16}, "atoms_in_HSE06": {"orbital_that_takes_the_carrier": "By Löwdin's projections at x = 0.5 and one k-point, which can make like atoms differ, it has 75% on O4 (mostly p) and 10% on O9 (mostly p), and 3% on the half of the atoms that is furthest from the defect.", "bonds_and_near_distances_that_change_most_Å_from_+2_to_+1": ["O7–Mg1 2.324 → 2.628", "O4–Mg1 2.053 → 1.819", "O6–Mg1 2.245 → 2.471", "Si2–O4 1.687 → 1.559", "Si2–O10 1.593 → 1.638", "Si2–O8 1.587 → 1.629"], "columns": "atom | place at x = 0, in Å from the defect's middle | move to x = 1, in Å | moments at x = 0 and 1, in μB | Bader charges likewise", "nearest_atoms": ["Mg1 | -1.69 -0.55 0.97 | 0.18 -0.14 -0.15 | 0.01 0.00 | 1.78 1.77", "H1 | 0.79 -0.46 0.71 | 0.12 0.02 0.06 | 0.00 0.00 | 0.66 0.66", "O1 | 0.48 0.87 -0.38 | 0.04 0.03 0.04 | 0.00 0.00 | -0.77 -0.78", "O2 | 0.31 -1.02 1.35 | 0.14 0.06 0.10 | 0.02 0.00 | -1.49 -1.50", "O3 | -0.82 1.19 0.19 | 0.02 -0.01 0.02 | 0.00 0.00 | -0.91 -0.91", "Si1 | 1.02 1.98 -1.59 | -0.01 -0.01 0.00 | 0.00 0.00 | 3.33 3.33", "O4 | -1.30 -1.44 -0.83 | -0.04 -0.10 0.06 | 0.82 0.00 | -0.93 -1.66", "O5 | -2.23 -2.05 2.29 | 0.01 0.02 -0.01 | 0.00 0.00 | -1.69 -1.69", "O6 | -3.91 -0.92 0.89 | -0.07 0.01 0.03 | 0.00 0.00 | -1.69 -1.69", "O7 | -2.21 1.25 2.34 | 0.01 0.04 0.06 | 0.00 0.00 | -1.68 -1.67", "Si2 | -1.27 -2.65 -2.01 | -0.04 0.08 0.07 | 0.03 0.00 | 3.34 3.34", "O8 | 0.18 -2.84 -2.62 | -0.03 -0.02 0.01 | 0.01 0.00 | -1.66 -1.67", "O9 | -2.30 -2.00 -3.05 | 0.06 -0.07 -0.13 | 0.07 0.00 | -1.62 -1.68", "O10 | -1.77 -3.99 -1.31 | -0.10 -0.03 -0.12 | 0.01 0.00 | -1.67 -1.68"]}, "curves_in_HSE06": {"columns": "x | Q in u½Å | the cell's energy in eV above its own minimum, of Mg_Si–H_i(+2) | of Mg_Si–H_i(+1). Brackets mark a point that the curve leaves out, as one charge's electrons are changing their state there or before it, and a dash one that wasn't obtained.", "points": ["-1.59 | -4.14 | 2.624 | 7.454", "-1.18 | -3.07 | 1.410 | 5.422", "-0.78 | -2.02 | 0.602 | 3.729", "-0.38 | -0.98 | 0.141 | 2.340", "0.00 | 0.00 | 0.000 | 1.296", "0.25 | 0.65 | 0.062 | 0.754", "0.50 | 1.30 | 0.246 | 0.347", "0.75 | 1.95 | 0.537 | 0.090", "1.00 | 2.61 | (0.896) | 0.000", "1.31 | 3.43 | (1.376) | 0.155", "1.61 | 4.21 | (1.919) | 0.616", "1.91 | 4.99 | – | 1.414", "2.22 | 5.78 | – | 2.613"]}, "host_crystal": {"primitive_cell_Å": ["4.9192 0.0000 0.0000", "-2.4596 4.2602 0.0000", "0.0000 0.0000 5.4160"], "supercell_matrix": [[-2, 1, 0], [-2, -3, 0], [2, 1, 2]], "nearest_image_Å": 13, "means_over_directions_in_r²SCAN": {"optical_permittivity": 2.4, "static_permittivity": 4.5, "mean_longitudinal_optical_phonon_meV": 124}, "masses_of_one_band_and_valley_in_HSE06": {"electron": {"density_of_states": 0.49, "harmonic_mean": 0.49}, "hole": {"density_of_states": 4.2, "harmonic_mean": 3.0}}}, "notes_on_the_results": {"notes_with_values_in_HSE06_unless_they_name_another_method": ["In Mg_Si–H_i(+2), Mg has left its site.", "The search for starts, in HSE06 or r²SCAN, met a state well under its own lowest Mg_Si–H_i(+2), at this charge or another, in which the host had rearranged further or another defect had formed. That state wasn't taken as a start.", "In Mg_Si–H_i(+1), Mg has left its site.", "In r²SCAN the level lies outside the gap, so one of the two charges would give up its carrier to a band.", "A level that involves a strongly relaxed state can depend on the cell. "]}, "run_times": ["HSE06 relaxation and search for lower electronic states in our DFT code, 3 runs (145 atoms): 26 to 32 s each on one H200.", "HSE06 in our DFT code: both charges' relaxations, the points of both curves, and the searches for lower electronic states (145 atoms): 142 s on one H200.", "HSE06 relaxation of the perfect supercell, and band edges in the primitive cell, in our DFT code (144 atoms): 15 s on one H200.", "HSE06 electron–phonon couplings with the band edges in our DFT code (145 atoms): 123 s on one H200.", "DD-r²SCAN in our DFT code: both charges' relaxations, the points of both curves, and the searches for lower electronic states (145 atoms): 214 s on one H200.", "DD-r²SCAN relaxation of the perfect supercell, and band edges in the primitive cell, in our DFT code (144 atoms): 14 s on one H200.", "HISS in our DFT code: both charges' relaxations, the points of both curves, and the searches for lower electronic states (145 atoms): 400 s on one H200.", "HISS relaxation of the perfect supercell, and band edges in the primitive cell, in our DFT code (144 atoms): 24 s on one H200.", "r²SCAN in our DFT code: both charges' relaxations, the points of both curves, and the searches for lower electronic states (145 atoms): 293 s on 32 vCPUs (AMD EPYC).", "r²SCAN relaxation of the perfect supercell, and band edges in the primitive cell, in our DFT code (144 atoms): 10 s on 32 vCPUs (AMD EPYC)."]}